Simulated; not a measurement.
{"formula": "Ti4C2ON", "space_group": "P2/m", "property": "relaxed structure and formation energy", "method": {"name": "r²SCAN", "program": "dft", "known_error": "On compounds other than oxides and halides in our tests, it missed measured formation enthalpies by 0.06 eV per atom and volumes by 1.6% on average. Its competing phases and elements may have used any of our builds. Put on one zero, their energies agreed within 0.13 meV per atom in nine of ten, but about one magnetic run in fifty ended in another state."}, "notes": ["A learned potential took the relaxation's first steps, and DFT finished it. No distortion of lower symmetry was looked for, except any that an order of spins or orbitals brings, so the crystal may be unstable against one.", "The hull is built from a list of measured and predicted phases of these elements, in the same method. Most of those were relaxed by a learned potential and then loosely by DFT, which in a few left the potential's cell as it was.", "In our tests the cohesive energies of 22 transition metals missed by 0.4 eV per atom on average, and a compound carries its elements' errors in proportion.", "The states at the Fermi level are averaged over about 0.1 eV.", "A label such as Ti1 counts that element's sites, in the structure's order.", "The formation energy is relative to ω-Ti (lower in r²SCAN than its usual form), graphite, O₂ molecules and N₂ molecules.", "Our list of phases has no other structure of this formula, so none was compared."], "values": {"formation_energy_eV_per_atom": -1.732, "energy_above_hull_meV_per_atom": 9, "cohesive_energy_eV_per_atom": 6.93, "band_gap_eV": 0.0, "states_at_fermi_level_per_eV_per_atom": 0.36, "unenhanced_sommerfeld_coefficient_mJ_per_K2_per_mol_of_atoms": 0.85, "density_g_per_cm3": 5.16, "volume_Å3_per_atom": 9.88, "magnetic_order": "none", "dimensions_of_bonding": 3, "is_polar": false, "nearest_neighbours_Å": {"Ti–C": 2.09, "Ti–N": 2.15, "Ti–O": 2.2}, "neighbours": {"Ti1": "3 C (2 at 2.09 and 1 at 2.14 Å), 1 N at 2.16 Å and 2 O at 2.20 Å [TiC₃NO₂ octahedron, angles 86 to 93°]", "Ti2": "3 C (1 at 2.09 and 2 at 2.14 Å), 2 N at 2.15 Å and 1 O at 2.21 Å [TiC₃N₂O octahedron]", "C1": "6 Ti at 2.14 Å", "C2": "6 Ti at 2.09 Å", "O": "6 Ti (4 at 2.20 and 2 at 2.21 Å)", "N": "6 Ti (4 at 2.15 and 2 at 2.16 Å)"}, "shortest_distances_of_other_pairs_Å": {"Ti–Ti": 2.88}, "lowest_mixture_of_other_formulas": [{"formula": "Ti3C2O", "space_group": "C2/m", "share_of_atoms": 0.5, "formation_energy_eV_per_atom": -1.662, "structure_is_by_analogy": true}, {"formula": "Ti6C2ON3", "space_group": "C2/m", "share_of_atoms": 0.5, "formation_energy_eV_per_atom": -1.819, "structure_is_from": "Alexandria"}], "energy_above_that_mixture_meV_per_atom": 9}, "structure": {"cell": {"a": 5.247, "b": 3.019, "c": 5.285, "beta": 109.31}, "sites": [["Ti", "2m", 0.2619, 0, 0.7649], ["Ti", "2n", 0.2547, 0.5, 0.2413], ["C", "1a", 0, 0, 0], ["C", "1e", 0.5, 0.5, 0], ["O", "1f", 0, 0.5, 0.5], ["N", "1g", 0.5, 0, 0.5]], "relaxed_in": "r²SCAN", "before_relaxation": {"source": "a calculated one from the Alexandria database", "space_group": "P2/m", "cell": {"a": 5.271, "b": 3.03, "c": 5.307, "beta": 109.27}, "sites": [["Ti", "2m", 0.2617, 0, 0.7645], ["Ti", "2n", 0.2548, 0.5, 0.2413], ["C", "1a", 0, 0, 0], ["C", "1e", 0.5, 0.5, 0], ["O", "1f", 0, 0.5, 0.5], ["N", "1g", 0.5, 0, 0.5]]}}, "notes_on_the_results": {"notes": ["Through its 3 C, 2 O and 1 N, Ti1 shares edges with 12 Ti, and corners with 6 Ti (Ti–C/N/O–Ti 180°). Through its 3 C, 1 O and 2 N, Ti2 shares edges with 12 Ti, and corners with 6 Ti (Ti–C/N/O–Ti 180°).", "The relaxed crystal is itself among the listed phases, one from Alexandria.", "No lower state came from starting with parallel spins."]}, "run_times": {"relaxation_and_ground_state": ["The learned potential PET-MAD, first guess at the structure, which DFT may not use (8 atoms): 10 s on 4 vCPUs (AMD EPYC).", "r²SCAN single point, 4 runs (8 atoms): from 8 s (384 k-points, light settings) to 13 s (384 k-points, spin-polarised, light settings) on 4 vCPUs (AMD EPYC), summing to 43 s.", "r²SCAN single point (8 atoms, 1,024 k-points): 10 s on 16 vCPUs (AMD EPYC).", "r²SCAN relaxation, 2 runs (8 atoms): 9 s (432 k-points, 5 steps) and 11 s (1,024 k-points, 4 steps) on 16 vCPUs (AMD EPYC).", "r²SCAN single point with band energies (8 atoms, 560 k-points, bands at 744 k-points): 11 s on 16 vCPUs (AMD EPYC).", "Together these used 14 vCPU-minutes."]}}